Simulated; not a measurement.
{"series": "Ions by the loss of Cl from AuClₙ, in the gas", "what_changes": "the number of Cl ligands, n", "about": "These values are gathered from the members' own records, and the series may have further members that aren't given here. A pair of members is compared in the methods that have both. The methods disagree on it if two put it in opposite orders, each by more than any stated margin, and it's otherwise too close to tell if one is within that margin. Signs are counted likewise. A percentage is null where the mean size is within the margin. Agreement between methods doesn't show that they're right.", "quantities": [{"quantity": "the threshold at 0 K of dissociative attachment, with the electron on what is lost, in eV", "methods_and_checks": ["A threshold is the least energy that an electron has to bring for the parts at rest, with no barrier or resonance calculated, and a negative one means that the step gives out energy. Single points in PySCF, in a triple-zeta basis with diffuse functions (quadruple zeta for CCSD(T)), on ωB97X-D3(BJ) structures, with a shared spin–orbit shift and, unless the value is vertical, zero-point energy. A member may never have been made. Each ion has the lowest form that any start reached. Other isomers weren't searched for, and may lie lower. Thresholds of attachment aren't checked against measurements."], "members": [{"member": "e⁻ + AuCl → Au + Cl⁻", "ωB97M-V": -0.62, "PBE0-D3(BJ)": -0.61, "r²SCAN-D4": -0.52, "B2GP-PLYP-D3(BJ)": -0.67, "CCSD(T)": -0.64}, {"member": "e⁻ + AuCl2 → AuCl + Cl⁻", "ωB97M-V": -1.23, "PBE0-D3(BJ)": -0.87, "r²SCAN-D4": -0.55, "B2GP-PLYP-D3(BJ)": -1.06, "CCSD(T)": -1.17}, {"member": "e⁻ + AuCl3 → AuCl2 + Cl⁻", "ωB97M-V": -2.29, "PBE0-D3(BJ)": -2.26, "r²SCAN-D4": -2.25, "B2GP-PLYP-D3(BJ)": -2.22, "CCSD(T)": -2.21}], "agreement": {"margin": 0.05, "all methods": {"on_each_member's_sign": {"agree": 3, "disagree": 0}, "on_each_pair's_order": {"agree": 2, "disagree": 0, "too_close_to_tell": 1}}, "PBE0-D3(BJ) against ωB97M-V": {"on_each_member's_sign": {"agree": 3, "disagree": 0}, "on_each_pair's_order": {"agree": 3, "disagree": 0}, "mean_difference": 0.133, "mean_absolute_difference_as_percent_of_the_mean_size": 9.7, "mean_absolute_difference_in_changes_between_members_as_percent_of_their_mean_size": 21.0}, "r²SCAN-D4 against ωB97M-V": {"on_each_member's_sign": {"agree": 3, "disagree": 0}, "on_each_pair's_order": {"agree": 2, "disagree": 0, "too_close_to_tell": 1}, "mean_difference": 0.273, "mean_absolute_difference_as_percent_of_the_mean_size": 19.8, "mean_absolute_difference_in_changes_between_members_as_percent_of_their_mean_size": 38.3}, "B2GP-PLYP-D3(BJ) against ωB97M-V": {"on_each_member's_sign": {"agree": 3, "disagree": 0}, "on_each_pair's_order": {"agree": 3, "disagree": 0}, "mean_difference": 0.0633, "mean_absolute_difference_as_percent_of_the_mean_size": 7.0, "mean_absolute_difference_in_changes_between_members_as_percent_of_their_mean_size": 13.2}, "CCSD(T) against ωB97M-V": {"on_each_member's_sign": {"agree": 3, "disagree": 0}, "on_each_pair's_order": {"agree": 3, "disagree": 0}, "mean_difference": 0.04, "mean_absolute_difference_as_percent_of_the_mean_size": 3.9, "mean_absolute_difference_in_changes_between_members_as_percent_of_their_mean_size": 6.0}}}, {"quantity": "the threshold at 0 K of dissociative ionisation, in eV", "methods_and_checks": ["A threshold is the least energy that an electron has to bring for the parts at rest, with no barrier or resonance calculated, and a negative one means that the step gives out energy. Single points in PySCF, in a triple-zeta basis with diffuse functions (quadruple zeta for CCSD(T)), on ωB97X-D3(BJ) structures, with a shared spin–orbit shift and, unless the value is vertical, zero-point energy. A member may never have been made. Each ion has the lowest form that any start reached. Other isomers weren't searched for, and may lie lower. The check that follows covers only the members that are marked as within it. On 16 measured thresholds of dissociative ionisation (of halomethanes, three hydrides and three carbonyls), ωB97M-V is off by a mean of 0.25 eV (2.1%), which passes the limit of 3% that was set beforehand, as do its trends."], "members": [{"member": "e⁻ + AuCl → Au⁺ + Cl + 2 e⁻", "ωB97M-V": 11.87, "PBE0-D3(BJ)": 12.19, "r²SCAN-D4": 12.65, "B2GP-PLYP-D3(BJ)": 12.07, "CCSD(T)": 12.04}, {"member": "e⁻ + AuCl2 → AuCl⁺ + Cl + 2 e⁻", "ωB97M-V": 12.63, "PBE0-D3(BJ)": 12.92, "r²SCAN-D4": 13.29, "B2GP-PLYP-D3(BJ)": 12.84, "CCSD(T)": 12.74}, {"member": "e⁻ + AuCl3 → AuCl2⁺ + Cl + 2 e⁻", "note": "The singlet of AuCl2⁺ lies too close to its triplet to be sure of its spin.", "ωB97M-V": 12.13, "PBE0-D3(BJ)": 11.97, "r²SCAN-D4": 11.77, "B2GP-PLYP-D3(BJ)": 12.2, "CCSD(T)": 12.15}], "agreement": {"margin": 0.05, "all methods": {"on_each_member's_sign": {"agree": 3, "disagree": 0}, "on_each_pair's_order": {"agree": 2, "disagree": 1}}, "PBE0-D3(BJ) against ωB97M-V": {"on_each_member's_sign": {"agree": 3, "disagree": 0}, "on_each_pair's_order": {"agree": 2, "disagree": 1}, "mean_difference": 0.15, "mean_absolute_difference_as_percent_of_the_mean_size": 2.1, "mean_absolute_difference_in_changes_between_members_as_percent_of_their_mean_size": 63.2}, "r²SCAN-D4 against ωB97M-V": {"on_each_member's_sign": {"agree": 3, "disagree": 0}, "on_each_pair's_order": {"agree": 2, "disagree": 1}, "mean_difference": 0.36, "mean_absolute_difference_as_percent_of_the_mean_size": 4.9, "mean_absolute_difference_in_changes_between_members_as_percent_of_their_mean_size": 150.0}, "B2GP-PLYP-D3(BJ) against ωB97M-V": {"on_each_member's_sign": {"agree": 3, "disagree": 0}, "on_each_pair's_order": {"agree": 3, "disagree": 0}, "mean_difference": 0.16, "mean_absolute_difference_as_percent_of_the_mean_size": 1.3, "mean_absolute_difference_in_changes_between_members_as_percent_of_their_mean_size": 18.4}, "CCSD(T) against ωB97M-V": {"on_each_member's_sign": {"agree": 3, "disagree": 0}, "on_each_pair's_order": {"agree": 3, "disagree": 0}, "mean_difference": 0.1, "mean_absolute_difference_as_percent_of_the_mean_size": 0.8, "mean_absolute_difference_in_changes_between_members_as_percent_of_their_mean_size": 19.7}}}, {"quantity": "the threshold at 0 K of dissociative attachment, with the electron on what remains, in eV", "methods_and_checks": ["A threshold is the least energy that an electron has to bring for the parts at rest, with no barrier or resonance calculated, and a negative one means that the step gives out energy. Single points in PySCF, in a triple-zeta basis with diffuse functions (quadruple zeta for CCSD(T)), on ωB97X-D3(BJ) structures, with a shared spin–orbit shift and, unless the value is vertical, zero-point energy. A member may never have been made. Each ion has the lowest form that any start reached. Other isomers weren't searched for, and may lie lower. Thresholds of attachment aren't checked against measurements."], "members": [{"member": "e⁻ + AuCl → Au⁻ + Cl", "note": "ωB97M-V is 0.49 eV from CCSD(T) for this value, so the main value is unsure.", "ωB97M-V": 1.09, "PBE0-D3(BJ)": 0.85, "r²SCAN-D4": 0.78, "B2GP-PLYP-D3(BJ)": 0.7, "CCSD(T)": 0.6}, {"member": "e⁻ + AuCl2 → AuCl⁻ + Cl", "ωB97M-V": 0.33, "PBE0-D3(BJ)": 0.54, "r²SCAN-D4": 0.74, "B2GP-PLYP-D3(BJ)": 0.32, "CCSD(T)": 0.2}, {"member": "e⁻ + AuCl3 → AuCl2⁻ + Cl", "ωB97M-V": -3.25, "PBE0-D3(BJ)": -2.98, "r²SCAN-D4": -2.71, "B2GP-PLYP-D3(BJ)": -3.19, "CCSD(T)": -3.26}], "agreement": {"margin": 0.05, "all methods": {"on_each_member's_sign": {"agree": 3, "disagree": 0}, "on_each_pair's_order": {"agree": 2, "disagree": 0, "too_close_to_tell": 1}}, "PBE0-D3(BJ) against ωB97M-V": {"on_each_member's_sign": {"agree": 3, "disagree": 0}, "on_each_pair's_order": {"agree": 3, "disagree": 0}, "mean_difference": 0.08, "mean_absolute_difference_as_percent_of_the_mean_size": 15.4, "mean_absolute_difference_in_changes_between_members_as_percent_of_their_mean_size": 11.8}, "r²SCAN-D4 against ωB97M-V": {"on_each_member's_sign": {"agree": 3, "disagree": 0}, "on_each_pair's_order": {"agree": 2, "disagree": 0, "too_close_to_tell": 1}, "mean_difference": 0.213, "mean_absolute_difference_as_percent_of_the_mean_size": 27.0, "mean_absolute_difference_in_changes_between_members_as_percent_of_their_mean_size": 19.6}, "B2GP-PLYP-D3(BJ) against ωB97M-V": {"on_each_member's_sign": {"agree": 3, "disagree": 0}, "on_each_pair's_order": {"agree": 3, "disagree": 0}, "mean_difference": -0.113, "mean_absolute_difference_as_percent_of_the_mean_size": 9.9, "mean_absolute_difference_in_changes_between_members_as_percent_of_their_mean_size": 10.4}, "CCSD(T) against ωB97M-V": {"on_each_member's_sign": {"agree": 3, "disagree": 0}, "on_each_pair's_order": {"agree": 3, "disagree": 0}, "mean_difference": -0.21, "mean_absolute_difference_as_percent_of_the_mean_size": 13.5, "mean_absolute_difference_in_changes_between_members_as_percent_of_their_mean_size": 11.1}}}]}